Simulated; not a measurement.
{"formula": "SiO2", "space_group": "P4_12_12", "property": "electric field gradients and quadrupole couplings", "method": {"name": "r²SCAN", "program": "dft", "known_error": "In our tests on 74 crystals, 83 quadrupole couplings of various elements lay typically 10% from the measured ones, and within 25% four times in five, though small ones can be far off."}, "notes": ["The gradients are for atoms at rest. Vzz is the tensor's principal value of largest size. A coupling is the size of eQVzz/h, for the isotope's tabulated quadrupole moment Q (Stone, IAEA, INDC(NDS)-0833, 2021).", "The remaining notes are on the crystal's structure and ground state.", "A real form can lie above another if it is made at high pressure or temperature. DFT can also misrank two forms, as r²SCAN puts rutile above anatase, and hcp Co above bcc.", "The gap in r²SCAN is typically 20 to 30% too narrow, by our tests."], "caution": "Some of these results are doubtful; see the notes after them.", "structure": {"cell": {"a": 4.984, "c": 6.926}, "sites": [["Si", "4a", 0.1982, 0.1982, 0], ["O", "8b", 0.1081, 0.7616, 0.4309]], "relaxed_in": "r²SCAN", "starting_structure": "a measured one from the Crystallography Open Database"}, "values": {"sites": {"Si": {"Vzz_1e21_V_per_m2": -0.35, "asymmetry": 0.97}, "O": {"Vzz_1e21_V_per_m2": 9.15, "asymmetry": 0.16, "Vzz_axis": "at 17° to its shortest bond (to Si)", "isotope": "17O", "quadrupole_coupling_size_MHz": 5.66, "highest_NQR_line_MHz": 1.69}}}, "measured": ["The measured quadrupole coupling of its O atoms is 5.3 MHz, for ¹⁷O (quoted by Maher, thesis, 2012).", "The measured asymmetry of the field gradient of its O atoms is 0.125 (quoted by Maher, thesis, 2012)."], "ground_state": {"method": "r²SCAN", "program": "dft", "energy_above_hull_meV_per_atom": 7, "magnetic_order": "none"}, "notes_on_the_results": {"notes": ["By Löwdin's projections, O's p orbital along the axis of Vzz holds 1.59 electrons, and the two across it 1.82 each on average. These counts move charge from anions to cations, so they compare only between sites with like neighbours, and to about 0.03 electron. In our tests such counts followed large changes of a gradient, but not always those of about 10%.", "Where the asymmetry is near 1, Vzz's sign and axis say little.", "The remaining notes are on the crystal's structure and ground state.", "The crystal lies 7 meV per atom above another structure of this formula, a measured one (COD 9005017) in space group P3_221."]}, "run_times": {"this_property": ["r²SCAN single point with electric field gradients (12 atoms, 216 k-points): 8 s on 4 vCPUs (AMD EPYC).", "r²SCAN single point (12 atoms, 216 k-points): 11 s on 4 vCPUs (AMD EPYC).", "Together these used 76 vCPU-seconds."]}}